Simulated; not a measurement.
{"formula": "C3H5LiO2", "space_group": "P2_1/c", "property": "relaxed structure and formation energy", "method": {"name": "r²SCAN+rVV10", "program": "dft", "known_error": "On molecular and organic crystals with hydrogen in our tests, none with a Hubbard U, it put 14 formation energies 0.1 eV per atom below their measured enthalpies, and made volumes 5% too small, on average. Its competing phases and elements may have used one too. Put on one zero, their energies agreed within 0.13 meV per atom in nine of ten, but about one magnetic run in fifty ended in another state."}, "notes": ["The hull is built from a list of measured and predicted phases of these elements, in the same method. Most of those were relaxed by a learned potential and then loosely by DFT, which in a few left the potential's cell as it was.", "The formation energy leaves out zero-point energy, which matters with so much hydrogen.", "An organic compound can lie far above the hull and still keep, since its bonds change only over high barriers.", "The groups are judged by their atoms' distances, and leave out bonds to metals.", "A label such as H1 counts that element's sites, in the structure's order.", "The formation energy is relative to bcc Li, H₂ molecules, graphite and O₂ molecules.", "Our list of phases has no other structure of this formula, so none was compared.", "The gap in r²SCAN+rVV10 is typically 20 to 30% too narrow, by our tests."], "values": {"formation_energy_eV_per_atom": -0.763, "energy_above_hull_meV_per_atom": 58, "cohesive_energy_eV_per_atom": 4.59, "band_gap_eV": 5.68, "gap_is_direct": true, "least_direct_gap_eV": 5.68, "density_g_per_cm3": 1.36, "volume_Å3_per_atom": 8.85, "magnetic_order": "none", "covalent_groups_of_non_metals_per_formula_unit": {"C3H5O2": 1}, "dimensions_of_bonding": 2, "is_polar": false, "nearest_neighbours_Å": {"H–C": 1.09, "C–O": 1.26, "Li–O": 1.9}, "neighbours": {"Li": "4 O (1 at 1.90, 2 at 1.91 and 1 at 1.98 Å) [LiO₄ tetrahedron, angles 95 to 116°]", "H1, H2, H3, H4 and H5": "1 C at 1.09 to 1.10 Å", "C1": "2 O at 1.26 and 1.27 Å (123° apart) and 1 C at 1.51 Å", "C2": "2 H at 1.09 and 1.10 Å (105° apart) and 2 C at 1.51 and 1.52 Å (C–C–C 114°)", "C3": "3 H at 1.09 Å and 1 C at 1.52 Å", "O1 and O2": "1 C at 1.26 to 1.27 Å and 2 Li at 1.90 to 1.98 Å"}, "shortest_distances_of_other_pairs_Å": {"Li–Li": 2.62}, "lowest_mixture_of_other_formulas": [{"formula": "CH4", "space_group": "I-43m", "share_of_atoms": 0.455, "formation_energy_eV_per_atom": -0.258, "structure_is_from": "the Materials Project"}, {"formula": "Li2CO3", "space_group": "C2/c", "share_of_atoms": 0.273, "formation_energy_eV_per_atom": -2.05, "structure_is_from": "the Materials Project"}, {"formula": "H2O", "space_group": "R-3", "share_of_atoms": 0.136, "formation_energy_eV_per_atom": -1.067, "structure_is_from": "the Materials Project"}, {"formula": "C", "share_of_atoms": 0.136}], "energy_above_that_mixture_meV_per_atom": 58}, "measured": ["Measured at 160 K: a = 9.646 Å, b = 4.932 Å, c = 8.698 Å and β = 95.36° (The Journal of Physical Chemistry B, 2009; COD 1516388). The relaxed volume is 5.5% smaller. In the measured cell, the relaxed fractional coordinates put every atom but H within 0.11 Å of its measured place, and every H within 0.29 Å. A measured place of H is often rough, above all where it was found with X-rays, which hardly see H and put it too near the atom that it is bonded to.", "Measured: volume 9.30 Å³/atom (100 K, diffraction).", "Measured: volume 9.64 Å³/atom (298 K, diffraction)."], "structure": {"cell": {"a": 9.455, "b": 4.931, "c": 8.365, "beta": 93.25}, "sites": [["Li", "4e", 0.0061, 0.1001, 0.3553], ["H", "4e", 0.2147, 0.1639, 0.133], ["H", "4e", 0.3188, 0.7027, 0.2007], ["H", "4e", 0.3194, 0.1903, 0.9696], ["H", "4e", 0.4268, 0.7276, 0.0368], ["H", "4e", 0.4525, 0.5453, 0.6997], ["C", "4e", 0.1512, 0.5932, 0.4413], ["C", "4e", 0.2675, 0.0424, 0.0439], ["C", "4e", 0.3725, 0.6541, 0.6254], ["O", "4e", 0.0868, 0.0472, 0.833], ["O", "4e", 0.1214, 0.6624, 0.9678]], "relaxed_in": "r²SCAN+rVV10", "before_relaxation": {"source": "a measured one from the Crystallography Open Database", "space_group": "P2_1/c", "cell": {"a": 9.646, "b": 4.932, "c": 8.698, "beta": 95.36}, "sites": [["Li", "4e", 0.0041, 0.1, 0.355], ["H", "4e", 0.224, 0.1669, 0.1119], ["H", "4e", 0.3115, 0.7456, 0.1999], ["H", "4e", 0.3189, 0.1545, 0.9713], ["H", "4e", 0.4066, 0.7328, 0.0588], ["H", "4e", 0.4353, 0.5408, 0.6898], ["C", "4e", 0.1481, 0.5896, 0.4405], ["C", "4e", 0.2647, 0.0427, 0.0388], ["C", "4e", 0.3631, 0.6463, 0.6297], ["O", "4e", 0.0874, 0.0466, 0.8308], ["O", "4e", 0.1137, 0.6718, 0.9704]]}}, "notes_on_the_results": {"notes": ["DFT reaches this structure both by itself and after a learned potential has taken the relaxation's first steps. No distortion of lower symmetry was looked for, except any that an order of spins or orbitals brings, so the crystal may be unstable against one.", "Its volume ends 5% smaller than in the measured structure from which it began. The calculation leaves out thermal and zero-point expansion.", "Through its 4 O, Li shares an edge with 1 Li, and corners with 2 Li (Li–O–Li 105°). That count leaves out C.", "The strongest bonds, judged by their lengths, form layers, and the shortest contact between those is H–H at 2.44 Å. Between atoms other than H it is C–C at 3.62 Å.", "The relaxed crystal is itself among the listed phases, and the Materials Project or the COD lists a sample in its space group.", "No moments survive from a start with parallel spins.", "The band gap is direct, at the zone-boundary point k = (0.5, 0, 0). Here k is in the reciprocal axes of the conventional cell."]}, "run_times": {"relaxation_and_ground_state": ["The learned potential PET-MAD, first guess at the structure, which DFT may not use (44 atoms): 17 s on 4 vCPUs (Intel Xeon).", "r²SCAN+rVV10 single point, 2 runs (44 atoms, 24 k-points, spin-polarised): 9 to 13 s each on 16 vCPUs (AMD EPYC).", "r²SCAN+rVV10 relaxation, 4 runs (44 atoms): from 12 s (18 k-points, 8 steps) to 16 s (16 k-points, 9 steps) on 16 vCPUs (AMD EPYC), summing to 59 s.", "r²SCAN+rVV10 single point with band energies, 2 runs (44 atoms, 24 k-points): 9 s (bands at 17 k-points) and 10 s (bands at 68 k-points) on 16 vCPUs (AMD EPYC).", "Together these used 28 vCPU-minutes."]}}